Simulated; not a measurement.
{"formula": "La6Mg23Sb", "space_group": "Fm-3m", "property": "surface energy and work function", "of": {"face": "(1 1 1)", "terminations": ["Mg, with 4 Mg at 0.13 Å beneath it as cut", "3 Mg, with 3 La at 1.35 Å beneath it as cut"]}, "method": {"name": "r²SCAN on a slab", "program": "dft", "known_error": "In our r²SCAN tests, work functions were 0.2 eV too low on average and up to 0.7 (37 faces of 16 crystals), and five elements' mean surface energies within 21% of measurement; compounds' are untested."}, "notes": ["The surface stress is rough: in our test on one face of a metal, it went from 0.8 to 1.9 N/m with the mesh and the thickness.", "The slab's two sides differ, so its energy and stress are their means, and any pair of numbers is in the order of the terminations.", "The slab is bare and stoichiometric. A learned potential (PET-OMat) chose its cut and starting positions, from which r²SCAN relaxed it, with its middle held. A reconstruction may have been missed, and no other thickness was tried.", "The values leave out spin–orbit coupling."], "values": {"mean_surface_energy_J_per_m2": 1.01, "work_function_eV": [3.67, 3.44], "mean_tensile_surface_stress_averaged_over_directions_N_per_m": 0.0, "outer_atoms_move_out_from_slab_middle_A": [{"Mg": -0.3}, {"Mg": -0.18}]}, "structure": {"cell": {"a": 14.712}, "sites": [["La", "24e", 0.2832, 0, 0], ["Mg", "4a", 0, 0, 0], ["Mg", "24d", 0, 0.25, 0.25], ["Mg", "32f", 0.1239, 0.1239, 0.1239], ["Mg", "32f", 0.328, 0.328, 0.328], ["Sb", "4b", 0.5, 0.5, 0.5]], "relaxed_in": "r²SCAN", "starting_structure": "a measured one from the Crystallography Open Database", "slab": {"atoms": 60, "thickness_A": 17.0, "surface_cell": {"a": 10.4, "b": 10.4, "gamma": 120.0}}}, "ground_state": {"method": "r²SCAN", "program": "dft", "energy_above_hull_meV_per_atom": 0, "magnetic_order": "none"}, "notes_on_the_results": {"notes": ["The cut breaks 20.3 Mg–Mg (3.01 to 3.25 Å) and 16.0 La–Mg (3.48 to 3.71 Å) bonds per nm², besides 6.4 Mg–Mg (3.65 Å) contacts, for the two new faces together.", "Another cut of this face gives 0.89 J/m², as the mean of its two sides."]}, "run_times": {"this_property": ["The learned potential PET-OMat, first guess at the structure, which DFT may not use (30 atoms): 7 s on 4 vCPUs (AMD EPYC).", "The learned potential PET-OMat, screening and relaxations of candidate slabs, 4 runs: from 41 s (at most 112 atoms, 1 face) to 2.4 min (at most 192 atoms, 4 faces) on 16 vCPUs, summing to 5.2 min.", "r²SCAN relaxation in a fixed cell, 6 runs (60 atoms, cell with vacuum): from 44 s (16 k-points, 5 steps) to 4.0 min (12 k-points, 5 steps) on 16 vCPUs, summing to 12 min.", "r²SCAN single point, 9 runs: from 71 s (60 atoms, 36 k-points, cell with vacuum) to 3.9 min (30 atoms, 312 k-points) on 16 vCPUs (Intel Xeon), summing to 23 min.", "Together these used 11 vCPU-hours.", "These runs were for 6 cuts of its faces together."]}}